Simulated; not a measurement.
{"material": "amorphous Co₇₅Y₂₅", "nominal_atomic_percent": {"Co": 75.0, "Y": 25.0}, "how_its_cells_were_made": "The learned potential PET-OMat-S 1.0 cooled 4 melts of about 100 atoms (starting temperature 1500 to 1800 K) at 12 to 14 K/ps, with its pressure corrected to DFT's, to 45% of their starting temperature, and then to 300 K in a few ps. VASP, in r²SCAN at one k-point, with collinear spin from a ferromagnetic start, then relaxed each glass's atoms and volume at 0 K. So fast a quench leaves more disorder than a real glass has, and the composition may really crystallise or unmix.", "cell": "Number 2 of 4. One cell's values scatter about the glass's.", "atoms_in_the_cell": {"Co": 75, "Y": 25}, "structure": {"method": "A learned potential's quench, relaxed in r²SCAN by VASP.", "cubic_cell_side_angstrom": 11.594, "positions_angstrom": {"Co": [[1.32, 1.34, 6.78], [11.09, 6.49, 0.4], [10.96, 9.5, 6.35], [8.6, 9.29, 7.17], [4.85, 5.97, 6.36], [8.28, 1.08, 1.4], [6.63, 8.21, 11.52], [11.22, 6.16, 3.15], [8.77, 8.67, 9.4], [1.34, 0.99, 9.02], [7.57, 10.79, 8.62], [5.9, 6.69, 4.01], [10.33, 2.32, 2.67], [7.22, 5.45, 0.44], [3.69, 1.62, 11.31], [3.4, 9.67, 6.63], [3.1, 2.69, 9.11], [5.57, 2.21, 9.89], [9.38, 4.96, 11.28], [4.67, 8.2, 5.38], [7.17, 7.68, 5.86], [5.23, 3.47, 7.91], [7.2, 5.01, 2.84], [11.29, 4.34, 1.33], [7.71, 6.54, 9.99], [1.77, 5.23, 0.15], [5.39, 6.49, 10.42], [9.56, 4.55, 3.7], [2.04, 4.87, 9.34], [7.32, 9.7, 1.63], [3.97, 4.19, 10.76], [5.17, 4.37, 3.97], [7.26, 7.29, 1.98], [0.82, 6.94, 9.95], [3.52, 6.2, 4.4], [6.18, 0.03, 2.69], [1.76, 5.46, 2.48], [0.04, 5.32, 8.08], [8.49, 6.8, 3.98], [8.46, 11.06, 3.28], [1.48, 2.28, 4.71], [10.14, 6.71, 9.59], [1.6, 10.42, 2.47], [0.55, 3.09, 8.58], [3.16, 3.56, 1.3], [5.24, 2.63, 5.74], [1.72, 3.02, 10.94], [1.27, 5.7, 4.8], [1.75, 0.42, 11.08], [2.93, 3.77, 3.58], [9.26, 5.96, 1.84], [0.29, 10.61, 0.61], [4.08, 0.57, 1.84], [1.32, 10.57, 7.14], [7.13, 8.82, 3.75], [9.09, 9.18, 4.93], [11.11, 8.75, 8.55], [6.32, 4.38, 10.09], [0.04, 10.69, 9.9], [7.98, 2.98, 11.12], [8.77, 3.6, 1.58], [3.05, 10.52, 0.67], [4.64, 2.06, 3.51], [0.26, 3.9, 3.61], [8.91, 7.56, 0.08], [11.02, 8.66, 10.92], [6.45, 5.78, 8.16], [10.38, 0.18, 1.87], [8.8, 11.31, 5.74], [4.31, 8.5, 11.34], [4.2, 5.39, 8.63], [3.1, 6.75, 10.37], [7.62, 1.06, 9.99], [8.3, 7.04, 7.8], [11.51, 4.71, 10.39]], "Y": [[10.63, 2.0, 11.08], [2.37, 9.55, 9.63], [4.12, 0.49, 8.0], [2.27, 7.15, 7.37], [4.56, 5.95, 1.49], [9.09, 4.24, 8.72], [11.26, 11.58, 4.51], [5.69, 11.09, 11.26], [10.77, 3.19, 6.01], [9.01, 10.59, 11.24], [10.13, 8.77, 2.38], [1.43, 1.62, 1.97], [7.3, 1.69, 7.41], [3.13, 0.09, 4.7], [7.77, 2.1, 4.01], [4.63, 9.2, 2.62], [1.57, 8.55, 4.54], [5.67, 8.47, 8.38], [5.89, 2.82, 1.19], [2.71, 3.88, 6.53], [1.68, 7.98, 1.07], [10.24, 0.18, 7.99], [10.42, 6.77, 5.99], [6.27, 10.61, 5.58], [7.34, 4.88, 5.75]]}}, "density": {"method": "The volume that VASP's r²SCAN gave after the learned potential's quench.", "known_error": "Against 31 measured amorphous metals it was 3% high on average, and its root-mean-square error in a change was 9%.", "g_per_cm3": 7.08}}